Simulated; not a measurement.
{"formula": "SeF", "space_group": "P1", "property": "effective masses", "method": {"name": "r²SCAN+rVV10 without spin–orbit coupling or phonons, as the bare bands' conductivity masses, averaged over each edge's carriers at 300 K", "program": "The DFT code and BoltzTraP2 26.3.1", "known_error": "In our tests against HSE06 with spin–orbit coupling, r²SCAN's mean masses were 8% off for the electrons of 12 semiconductors and 13% off for the holes of nine, which were mostly too light."}, "notes": ["A carrier's mass is the harmonic mean over directions.", "The distance to the next band is the least at one k-point, among the states within 0.1 eV of the edge.", "Coordinates of k are in the reciprocal axes of the conventional cell.", "The remaining notes are on the crystal's structure and ground state.", "The gap of a halide in r²SCAN+rVV10 is typically 25 to 35% too narrow, by our tests."], "values": {"electron_mass_mₑ": 1.3, "electron_masses_by_direction_mₑ": {"at 3° from [11−1]": 0.84, "at 20° from [1−11]": 1.5, "at 11° from [011]": 2.5}, "electron_density_of_states_mass_mₑ": 1.4, "effective_density_of_conduction_states_at_300_K_per_cm3": 4.1e+19, "conduction_bottom_at": "zone-boundary point k = (0, 0, 0.5)", "distance_to_the_next_conduction_band_eV": 1.09, "hole_mass_mₑ": 1.1, "hole_masses_by_direction_mₑ": {"at 3° from a": 0.44, "at 12° from the normal to the ac plane": 2.7, "at 4° from the normal to the ab plane": 32}, "hole_density_of_states_mass_mₑ": 2.9, "effective_density_of_valence_states_at_300_K_per_cm3": 1.2e+20, "valence_top_at": "zone-boundary point k = (0.5, 0.5, 0)", "distance_to_the_next_valence_band_eV": 0.49}, "structure": {"cell": {"a": 4.844, "b": 5.75, "c": 5.786, "alpha": 74.22, "beta": 86.77, "gamma": 73.21}, "sites": [["Se", "1a", 0, 0, 0], ["Se", "1a", 0.0685, 0.4179, 0.7613], ["Se", "1a", 0.4053, 0.3695, 0.4462], ["Se", "1a", 0.6375, 0.6387, 0.509], ["F", "1a", 0.1156, 0.1047, 0.2473], ["F", "1a", 0.3809, 0.8671, 0.9501], ["F", "1a", 0.6311, 0.2337, 0.015], ["F", "1a", 0.92, 0.9617, 0.7045]], "relaxed_in": "r²SCAN+rVV10", "starting_structure": "a calculated one from the Alexandria database"}, "ground_state": {"method": "r²SCAN+rVV10", "program": "dft", "energy_above_hull_meV_per_atom": 96, "magnetic_order": "none"}, "notes_on_the_results": {"notes": ["The remaining notes are on the crystal's structure and ground state.", "Another structure of this formula, one from Alexandria in space group P1 too but with its atoms arranged differently, lies 63 meV per atom below the crystal."]}, "run_times": {"this_property": ["r²SCAN+rVV10 single point with band energies, 5 runs (8 atoms, 72 k-points): from 5 s (bands at 182 k-points) to 17 s (bands at 295 k-points) on 16 vCPUs, summing to 51 s.", "BoltzTraP2, band interpolation and Boltzmann transport (8 atoms, 2 bands, 700 irreducible k-points): 15 s on 4 vCPUs (AMD EPYC).", "Together these used 15 vCPU-minutes."]}}